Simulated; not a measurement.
{"formula": "Sr5CaAl2O8F2", "space_group": "Fmm2", "property": "point defect", "of": {"defect": "Cr on Al's site"}, "method": {"name": "r²SCAN supercell at one k-point, searched from several starting structures in PBEsol, relaxed in VASP, given its energies by single points in our DFT code, corrected for its size, and set against HSE06's band edges", "program": "VASP 6.6.1 for the supercells' structures, with our DFT code for their energies, our DFT code for the band edges and the permittivity, and pydefect 0.10.1 for the correction", "known_error": "Twenty-nine levels of Ti to Cu, nearly all in tetrahedral semiconductors, were 0.2 eV from measured ones on average, but both in gaps of over 3.5 eV were 0.8 too high; formation energies were 0.5 eV off for Schottky and Frenkel pairs, nearly all in halides, and a like calculation of neutral oxygen vacancies was 0.8 eV off. All those tests but the oxygen vacancies' had VASP's energies for the supercells, and not our DFT code's. The cells weren't relaxed again in our DFT code, which would usually change the energies only slightly. A capture's relaxation and emission peak are more sensitive to that."}, "notes": ["Charges from +3 to −3 were calculated, in a supercell of 72 atoms whose images lie 9.5 Å apart. There, at one mean-value k-point, away from Γ, VASP relaxed 40 defect structures with PBEsol, and then, with r²SCAN, the best at each charge that the defect held. A relaxation stops, often at its first step in the second functional, once it is predicted to gain under 4 meV more in the first or 8 meV in the second, and that gain is counted. One that runs out of steps may have up to 50 meV left. The size correction (after Kumagai and Oba) uses a static permittivity of 16.1 to 17.1 by axis.", "The remaining notes are on the crystal's structure and ground state.", "The gap in r²SCAN is typically 20 to 30% too narrow, by our tests."], "caution": "Some of these results are doubtful; see the notes after them.", "values": {"host_band_gap_eV": 5.99, "stable_charges": [3, 2, 1, 0, -1, -2], "transition_levels": [{"charges": "+3/+2", "above_valence_band_eV": 0.62, "below_conduction_band_eV": 5.38}, {"charges": "+2/+1", "above_valence_band_eV": 1.6, "below_conduction_band_eV": 4.39}, {"charges": "+1/0", "above_valence_band_eV": 3.28, "below_conduction_band_eV": 2.71}, {"charges": "0/-1", "above_valence_band_eV": 4.4, "below_conduction_band_eV": 1.6}, {"charges": "-1/-2", "above_valence_band_eV": 5.11, "below_conduction_band_eV": 0.89}], "formation_energy_with_fermi_level_at_valence_band_top_eV": {"+3": -4.36, "+2": -3.74, "+1": -2.14, "0": 1.15, "-1": 5.54, "-2": 10.65, "-3": 16.98}, "formation_energy_with_fermi_level_in_mid_gap_eV": 0.86, "growth_for_these_energies": {"favours_the_defect": "most", "chemical_potentials_from_elements_at_0_K_eV": {"Cr": -2.72, "Al": -5.03}, "in_equilibrium_with": ["the phases into which the crystal would decompose, in its place", "solid SrF₂ from the Materials Project", "solid Sr₂Al₃O₆F (structure by analogy)", "solid SrCr₂O₄ from the Materials Project"]}, "unpaired_electrons": {"+3": 0, "+2": 1, "+1": 2, "0": 3, "-1": 4, "-2": 5}, "capture_of_a_carrier": {"charge_before": 0, "captures": "hole", "zero_phonon_line_eV": 3.28, "relaxation_energy_eV": 1.44, "mean_phonon_energy_meV": 69, "huang_rhys_factor": 20.9, "classical_barrier_to_nonradiative_capture_eV": 0.59, "emission_peak_if_radiative_eV": 1.84, "emission_width_at_300_K_eV": 0.8}}, "structure": {"cell": {"a": 9.514, "b": 11.077, "c": 9.41}, "sites": [["Sr", "4a", 0, 0, 0], ["Sr", "8b", 0.25, 0.25, 0.0903], ["Sr", "8d", 0.1678, 0, 0.3359], ["Ca", "4a", 0, 0, 0.6623], ["Al", "8c", 0, 0.2497, 0.3366], ["O", "8c", 0, 0.1471, 0.4831], ["O", "8c", 0, 0.1466, 0.1934], ["O", "16e", 0.1418, 0.1473, 0.8327], ["F", "8d", 0.2441, 0, 0.5872]], "relaxed_in": "r²SCAN", "starting_structure": "a calculated one from the Materials Project"}, "ground_state": {"method": "r²SCAN", "program": "our DFT code", "energy_above_hull_meV_per_atom": 9, "magnetic_order": "none"}, "notes_on_the_results": {"notes": ["Aligned by the mean electrostatic potential, HSE06's valence-band top lies 0.77 eV below r²SCAN's, and its conduction-band bottom 0.08 eV above r²SCAN's, whose gap is 5.14 eV with the supercell's settings. Unless it is said below, a deep level stays put while those edges move, so its depth changes by that edge's shift.", "The formation energies and levels are from single points in our DFT code with r²SCAN, at the same k-point, on the structures that VASP relaxed: the perfect cell's and the defect's at charges of +3, +2, +1, 0, −1, −2 and −3. The elements' energies are our DFT code's too, as the chemical potentials are. The structures, the spins, the orbitals that decide which states count and the relaxation that follows a capture are VASP's. So are r²SCAN's own gap and band edges above, and the energy by which the perfect crystal traps a carrier, which therefore compares only roughly with the energies here.", "At a charge of +3, it has 4 O at 1.65 Å, where Al had 4 O at 1.77 Å. At a charge of +2, with one unpaired electron and 95% of the atoms' spin on one Cr, it has 4 O at 1.70 Å, where Al had 4 O at 1.77 Å. At a charge of +1, with two unpaired electrons and 94% of the atoms' spin on one Cr, it has 4 O at 1.77 Å, where Al had 4 O at 1.77 Å. At a charge of 0, with three unpaired electrons and 95% of the atoms' spin on one Cr, it has 4 O at 1.86 Å, where Al had 4 O at 1.77 Å. At a charge of −1, with four unpaired electrons and 94% of the atoms' spin on one Cr, it has 4 O at 1.94 to 1.97 Å, where Al had 4 O at 1.77 Å.", "These energies put the crystal 9 meV per atom above its competing phases of other formulas, which is within the functional's error, so it is taken as level with them, which narrows the chemical potentials' range or fixes them.", "At a charge of 0 the defect can capture a hole from the valence-band top, which frees 3.28 eV. The atoms then move, by 2.3 amu^½ Å in mass-weighted distance, and give 1.44 eV to phonons, so the emission peaks at 1.84 eV. Of that relaxation, 0.48 eV is the correction for the cell's size, mostly for the ions' polarisation beyond it. The motion and its forces are only those within the cell. By the forces that set off that motion, the phonons' mean energy is 69 meV, and so the Huang–Rhys factor is 21. That makes the band 0.74 eV wide at half its height in the cold, and 0.80 eV at 300 K. The two states' parabolas cross 0.59 eV up, which is the classical barrier to capture without light. Any error in HSE06's gap passes into these energies. Stiff modes rule the phonons' mean energy, so the Huang–Rhys factor is a lower bound. This isn't the light of a transition within Cr's own d or f shells, which wasn't calculated. The hole is taken from its band's edge, though by this method it first traps itself in this crystal, by 0.77 eV, which would lower the zero-phonon line by as much. In our tests in GaN, this method's emission peaks were 0.15 to 0.9 eV too low.", "At a charge of +3 at least one starting structure didn't settle, or rearranged the whole cell, and is left out. Where Cr has a partly filled d or f shell, its levels are less sure, since r²SCAN misplaces such a shell.", "F₂ and O₂ are taken as no richer than at 1000 K and 1 bar, and all else is at 0 K. With the Fermi level less than 2.14 eV above the valence-band top, or less than 0.67 eV below the conduction-band bottom, its energy is below zero, so it would form until it had pushed the Fermi level back.", "The level (+3/+2) lies inside r²SCAN's own valence band, and would leave the gap if it moved with that edge to HSE06's. By this method, the last hole at a charge of +3 is bound hardly more deeply, if at all, than one that traps itself in the perfect crystal, which gains 0.77 eV with its self-interaction avoided. So it may belong or pass to the host, and that charge may not be stable. Its structure at a charge of −2 isn't described here, and may differ by bonds that are broken or made. Only the nearest neighbours are listed, so longer bonds may be left out. HSE06 often makes so wide a gap too narrow, by a few tenths of an eV or, in the widest, by over 2 eV, so levels may lie further from one edge or both than is given, and one just inside the true gap may be missed. The edges' error also passes into the formation energies of charged states, and of those with a shallow or localised carrier."]}, "run_times": {"this_property": ["Our DFT code, r²SCAN single point (18 atoms, 36 k-points): 14 s on 4 vCPUs (Intel Xeon).", "Our DFT code, HSE06 single point with band energies (18 atoms, 3×3×3 k-mesh, bands at 2 k-points): 69 s on 16 vCPUs (Intel Xeon).", "Our DFT code, r²SCAN single point with band energies (18 atoms, 75 k-points, bands at 4 k-points): 16 s on 4 vCPUs (Intel Xeon).", "Our DFT code, r²SCAN DFPT Γ-point phonons, permittivity and Born charges with their ground state (18 atoms, 36 k-points, further k-points of its own for the field's response): 35 s on 16 vCPUs (AMD EPYC).", "pydefect, finite-size charge corrections, 41 runs: 2 to 5 s each on 4 vCPUs, summing to 1.7 min.", "Our DFT code, r²SCAN single point, 8 runs (72 atoms, 1 k-point): from 27 s (charged cell) to 63 s (spin-polarised) on 4 vCPUs (Intel Xeon), summing to 6.8 min.", "Its runs, timed or not, include those on the perfect crystal, and any on an element, but not those behind its hull of competing phases."]}}